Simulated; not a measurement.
{"material": "amorphous Sn₄₁Zn₃₉Ga₂₀ oxide", "family": "amorphous oxide semiconductors", "design": {"base": "Sn", "second": "Zn", "second_percent": 39, "third": "Ga", "third_percent": 20, "fourth": null, "fourth_percent": 0}, "nominal_atomic_percent": {"Ga": 7.97, "O": 60.16, "Sn": 16.33, "Zn": 15.54}, "method": "One cell of this glass, which learned potentials quenched from the melt and DFT then relaxed. One cell's values scatter about the glass's. Springs kept the hot anions from pairing. So fast a quench leaves more disorder than a real glass has, and the composition may really crystallise or unmix. VASP then calculated the cells in r²SCAN+rVV10 at one k-point, without spin. A cell counts as relaxed if no force is over 0.15 eV/Å. A learned potential proposes how the ions follow a strain or a field, and directions in which it slides are pinned. That can leave one cell's modulus a fifth too high. The moduli are Voigt's averages, an upper bound. Neighbours are counted within 1.32 times the cation's usual distance to its three nearest anions, and their means are over the cations. The mean bond length averages each kind of bond's median. The formation energy is from the elements' crystals and molecules, whose runs had their own cutoff and k-meshes, with no correction. The electrons' responses are plain r²SCAN's. ε∞ is from our DFT code, by perturbation theory on a 3×3×3 mesh, with the cells as VASP had relaxed them. The ions' part of κ is VASP's, with Born charges from a finite field at one k-point. The spectrum is VASP's, of independent electrons on a 3×3×3 mesh, with the empty bands raised by HSE06's shift. Tauc's line is fitted where α is 30,000 to 200,000 per cm, and no gap is given where it ends well below the cells' lowest transitions. The index is at 633 nm, from our DFT code's ε∞, with that spectrum's dispersion.", "check_against_measurements": {"summary": "Against measurements on dense films and bulk glasses of oxides and oxynitrides, this method's mean error, and its root-mean-square error in a change, were: density 1% low and 5% (45 cases); Young's modulus 18% low and 21% (29 cases); index 1% high and 3% (34 cases); dielectric constant κ 3% low and 37% (76 cases); Tauc gap 13% low and 23% (31 cases, and 1 with no value). Over amorphous materials of all sorts, they were 1% high and 2% for 50 bond lengths, and 1% high and 13% for 53 coordination numbers. No formation energy or thermal conductivity was compared. Those cases had ε∞ from VASP's finite field at one k-point, so the index and κ with our DFT code's ε∞ haven't been compared with measurements.", "properties": {"density": {"bar": "met", "least_change_taken_as_resolved": "12%"}, "Young's modulus": {"bar": "missed, with an error in a change of 21% (23% among films), against a bar of 11% and 64% for predicting no change", "least_change_taken_as_resolved": "26%"}, "refractive index": {"bar": "missed, with an error in a change of 4.1% among films, against a bar of 3.5% and 19% for predicting no change", "least_change_taken_as_resolved": "7%"}, "dielectric constant κ": {"bar": "missed, with an error in a change of 37% (45% among films), against a bar of 15% and 90% for predicting no change", "least_change_taken_as_resolved": "57%"}, "mean bond length": {"bar": "missed, with an error in a change of 2.7% among films, against a bar of 2% and 22% for predicting no change", "least_change_taken_as_resolved": "4%"}, "mean coordination number": {"bar": "missed, with an error in a change of 13% (15% among films), against a bar of 10% and 69% for predicting no change", "least_change_taken_as_resolved": "17%"}}}, "atoms_in_the_cell": {"Ga": 8, "O": 62, "Sn": 17, "Zn": 16}, "density_g_per_cm3": 6.082, "youngs_modulus_gpa": 114.334, "mean_coordination": 5.049, "mean_bond_length_angstrom": 2.01, "formation_energy_ev_per_atom": -1.741, "static_dielectric_constant": 14.16, "refractive_index": 2.096, "bulk_modulus_gpa": 114.417, "shear_modulus_gpa": 42.871, "electronic_dielectric_constant": 4.178, "hse06_gap_between_levels_at_gamma_ev": 2.277, "failures": [], "structure_from_the_learned_potential": {"cubic_cell_side_angstrom": 10.826, "positions_angstrom": {"Ga": [[0.748, 6.991, 0.868], [2.451, 5.322, 3.484], [1.875, 0.01, 7.45], [5.205, 10.028, 5.663], [2.22, 7.192, 6.089], [9.18, 8.577, 10.082], [0.534, 10.108, 1.193], [9.626, 4.844, 4.764]], "O": [[2.827, 7.108, 7.81], [0.383, 7.348, 5.787], [4.251, 5.873, 3.496], [2.955, 10.003, 8.915], [5.3, 8.552, 4.525], [8.638, 5.296, 6.238], [10.724, 1.772, 2.665], [6.462, 1.094, 8.025], [2.218, 6.557, 10.608], [3.938, 1.697, 9.591], [0.035, 7.665, 10.007], [7.638, 2.892, 6.522], [5.755, 4.075, 7.866], [9.4, 10.446, 7.299], [6.661, 2.652, 2.827], [5.173, 10.038, 10.525], [8.589, 4.404, 9.257], [4.323, 1.312, 1.599], [0.849, 9.193, 7.728], [7.635, 9.306, 9.278], [9.024, 1.877, 8.461], [2.889, 3.079, 6.926], [1.338, 0.26, 5.653], [2.248, 5.502, 5.299], [4.539, 0.507, 4.442], [1.855, 6.916, 2.61], [10.432, 8.18, 1.863], [10.282, 5.59, 1.067], [5.112, 3.565, 4.921], [0.858, 3.378, 10.561], [1.014, 9.991, 2.979], [2.388, 2.011, 4.083], [6.929, 10.807, 5.358], [8.111, 7.67, 0.446], [0.45, 4.745, 8.159], [6.947, 5.378, 4.283], [7.905, 8.41, 5.998], [9.955, 9.339, 4.693], [6.607, 2.917, 10.485], [9.091, 2.749, 0.894], [3.822, 0.489, 6.858], [9.95, 6.407, 3.74], [3.701, 4.825, 9.486], [10.05, 10.224, 10.72], [3.76, 9.736, 2.558], [4.477, 4.19, 1.433], [9.305, 3.894, 3.216], [5.437, 9.313, 7.368], [0.929, 1.233, 8.477], [1.762, 4.021, 2.385], [1.972, 9.079, 0.381], [5.848, 7.124, 9.301], [0.084, 3.541, 5.372], [7.639, 0.184, 2.655], [9.194, 1.227, 4.782], [7.606, 8.014, 3.207], [4.803, 7.446, 1.231], [7.261, 5.378, 1.669], [2.57, 8.376, 4.664], [9.064, 7.478, 8.137], [1.857, 0.818, 0.866], [5.99, 6.473, 6.685]], "Sn": [[8.091, 9.692, 4.119], [3.844, 2.119, 5.498], [6.978, 8.0, 7.881], [4.046, 7.852, 3.062], [9.93, 8.63, 6.671], [4.873, 10.815, 8.658], [8.58, 2.018, 2.774], [1.863, 8.249, 9.269], [3.511, 10.407, 0.721], [7.263, 2.924, 8.656], [10.746, 3.682, 1.591], [6.612, 4.577, 6.089], [0.375, 1.697, 4.635], [8.746, 6.74, 2.086], [0.488, 8.103, 3.752], [8.147, 0.986, 6.63], [5.814, 4.512, 2.892]], "Zn": [[2.683, 2.272, 2.163], [1.935, 1.78, 9.985], [5.727, 0.911, 2.903], [2.585, 10.473, 4.063], [4.9, 2.649, 0.303], [7.897, 4.238, 0.298], [10.318, 3.221, 9.073], [4.106, 5.856, 0.35], [1.418, 4.255, 6.567], [9.492, 5.604, 7.975], [1.749, 4.966, 9.576], [6.701, 7.223, 4.874], [6.245, 8.235, 0.046], [4.052, 3.272, 8.428], [10.073, 0.33, 9.056], [4.613, 6.118, 8.244]]}}, "structure_relaxed_by_dft": {"cubic_cell_side_angstrom": 10.8, "positions_angstrom": {"Ga": [[0.749, 6.996, 0.868], [2.447, 5.294, 3.475], [1.877, 0.011, 7.433], [5.17, 10.003, 5.657], [2.214, 7.169, 6.09], [9.149, 8.579, 10.058], [0.528, 10.132, 1.205], [9.597, 4.832, 4.755]], "O": [[2.839, 7.087, 7.808], [0.374, 7.312, 5.777], [4.254, 5.853, 3.503], [2.954, 9.97, 8.914], [5.289, 8.536, 4.507], [8.616, 5.287, 6.24], [10.691, 1.74, 2.627], [6.443, 1.097, 7.996], [2.224, 6.553, 10.581], [3.935, 1.67, 9.572], [0.032, 7.659, 9.975], [7.607, 2.886, 6.477], [5.741, 4.078, 7.855], [9.398, 10.432, 7.268], [6.645, 2.637, 2.841], [5.168, 9.982, 10.507], [8.572, 4.397, 9.231], [4.32, 1.3, 1.591], [0.867, 9.157, 7.69], [7.616, 9.317, 9.228], [9.006, 1.879, 8.414], [2.873, 3.054, 6.927], [1.358, 0.268, 5.63], [2.249, 5.479, 5.292], [4.509, 0.512, 4.426], [1.867, 6.911, 2.607], [10.394, 8.174, 1.869], [10.253, 5.584, 1.06], [5.097, 3.566, 4.923], [0.856, 3.375, 10.524], [1.007, 9.986, 2.996], [2.374, 2.089, 4.08], [6.896, 10.785, 5.344], [8.086, 7.649, 0.436], [0.46, 4.75, 8.136], [6.958, 5.357, 4.269], [7.883, 8.392, 5.982], [9.927, 9.318, 4.679], [6.599, 2.911, 10.459], [9.057, 2.733, 0.868], [3.813, 0.472, 6.848], [9.93, 6.392, 3.73], [3.701, 4.785, 9.487], [10.009, 10.222, 10.704], [3.759, 9.704, 2.543], [4.436, 4.152, 1.461], [9.284, 3.876, 3.196], [5.421, 9.276, 7.359], [0.92, 1.237, 8.458], [1.742, 4.026, 2.351], [1.949, 9.064, 0.393], [5.857, 7.079, 9.292], [0.062, 3.509, 5.37], [7.621, 0.166, 2.627], [9.163, 1.214, 4.754], [7.577, 7.997, 3.185], [4.783, 7.409, 1.236], [7.224, 5.37, 1.666], [2.566, 8.364, 4.669], [9.038, 7.465, 8.125], [1.852, 0.832, 0.872], [5.96, 6.463, 6.665]], "Sn": [[8.058, 9.666, 4.112], [3.828, 2.118, 5.487], [6.959, 7.974, 7.862], [4.027, 7.824, 3.058], [9.905, 8.607, 6.654], [4.884, 10.773, 8.65], [8.556, 2.002, 2.744], [1.862, 8.231, 9.252], [3.501, 10.383, 0.714], [7.251, 2.921, 8.63], [10.71, 3.67, 1.564], [6.596, 4.577, 6.077], [0.374, 1.678, 4.598], [8.72, 6.723, 2.078], [0.488, 8.089, 3.748], [8.13, 0.989, 6.601], [5.798, 4.491, 2.897]], "Zn": [[2.704, 2.296, 2.153], [1.936, 1.786, 9.964], [5.715, 0.887, 2.893], [2.596, 10.435, 4.059], [4.893, 2.643, 0.298], [7.878, 4.259, 0.283], [10.317, 3.205, 9.01], [4.094, 5.816, 0.364], [1.408, 4.235, 6.544], [9.482, 5.602, 7.969], [1.753, 4.953, 9.561], [6.681, 7.201, 4.853], [6.219, 8.193, 0.072], [4.052, 3.247, 8.41], [10.034, 0.334, 9.038], [4.606, 6.084, 8.237]]}}, "run_times": ["r²SCAN response to a field in our DFT code, 4 runs (98 to 103 atoms): 26 to 29 s each on one H100."]}